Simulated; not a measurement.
{"formula": "NaBaPtH3", "space_group": "P6_3/mmc", "property": "refractive index and optical absorption", "method": {"name": "r²SCAN by independent particles, moved to HSE06's gap, without excitons, local fields, phonons or spin–orbit coupling", "program": "dft", "known_error": "In our tests on 54 crystals with direct gaps over 1.2 eV, it missed the refractive index measured below the gap by 3% on average, while Abbe numbers were about a quarter too high, and absorption near the edge was often only half the measured."}, "notes": ["If p, d or f levels of Pt form a band edge, spin–orbit coupling mixes them, which can brighten a weak or forbidden transition, though not one that parity forbids, and can shrink the spread between polarisations.", "The onsets share the error of HSE06's gap. In our tests on nine compounds of Pd, Pt or Ir without moments, none an oxide, fluoride or chloride, HSE06 missed the measured gap by 0.3 eV on average, either way.", "Coordinates of k are in the reciprocal axes of the conventional cell.", "The remaining notes are on the crystal's structure and ground state.", "The gap in r²SCAN is typically 20 to 30% too narrow, by our tests."], "caution": "Some of these results are doubtful; see the notes after them.", "values": {"refractive_index_at_long_wavelengths": 2.44, "electronic_permittivity": 5.93, "refractive_index_at_589_nm": 2.72, "refractive_index_at_589_nm_by_polarisation": {"across c": 2.68, "along c": 2.78}, "birefringence_at_long_wavelengths": 0.123, "birefringence_at_589_nm": 0.101, "abbe_number": null, "onset_of_direct_absorption_at_1_per_μm_eV": 2.57, "onset_above_band_gap_eV": 0.75, "onset_of_direct_absorption_at_10_per_μm_eV": 2.71, "direct_absorption_at_589_nm_per_μm": 0, "efficiency_of_an_ideal_solar_cell_0.5_μm_thick_by_direct_absorption_percent": 7.5}, "structure": {"cell": {"a": 6.065, "c": 6.173}, "sites": [["Na", "2a", 0, 0, 0], ["Ba", "2c", "1/3", "2/3", 0.25], ["Pt", "2d", "1/3", "2/3", 0.75], ["H", "6h", 0.8282, 0.6564, 0.25]], "relaxed_in": "r²SCAN", "starting_structure": "a calculated one from the Alexandria database"}, "ground_state": {"method": "r²SCAN", "program": "dft", "energy_above_hull_meV_per_atom": 30, "magnetic_order": "none"}, "notes_on_the_results": {"notes": ["Every transition is moved up by 0.50 eV, which makes the least direct gap 2.48 eV, as in HSE06. The band gap in HSE06 is 1.82 eV, and without phonons nothing is absorbed between the two.", "The transition across r²SCAN's least direct gap, at a point near k = (0.49, 0, 0.41), is forbidden or nearly so: its Kane energy 2|p|²/m is under 0.01 eV. The first transition at that point whose mean Kane energy is 1 eV or more lies 1.30 eV higher.", "Some polarisation reaches 1 per μm at 2.56 eV, and at 2.95 eV all of them do, a spread of 0.39 eV. By axis, it is first reached at 2.56 eV across c and 2.95 eV along c.", "Up to 9 eV, the mean ε₂, smoothed by 0.1 eV, has peaks of 13 at 3.9 eV, 4.8 at 7.6 eV and 5.2 at 8.8 eV.", "The mean index rises by 0.4454 from 656 to 486 nm, for an Abbe number of 3.9, which doesn't count, since the crystal absorbs at or near those wavelengths.", "Sunlight (AM1.5G) offers 19.1 mA/cm² above the band gap of 1.82 eV, of which a film 500 nm thick on a mirror, with no reflection at its front, absorbs 5.5 by direct transitions. With only the radiative loss of a perfect absorber with that gap, a film's efficiency would be 7.5%. With so indirect a gap a real film also absorbs with a phonon's help, as silicon does, and could be far more efficient.", "Spin–orbit coupling, which is left out, narrows the least direct gap by 0.12 eV, and may move the onsets by as much."]}, "run_times": {"this_property": ["HSE06 single point with band energies (12 atoms, 5×5×5 k-mesh, bands at 8 k-points): 50 s on 16 vCPUs (Intel Xeon).", "r²SCAN single point with independent-particle optics (12 atoms, 5×5×5 k-mesh, 101 bands, k·p interpolation between the k-points): 81 s on 4 vCPUs (Intel Xeon).", "r²SCAN single point with independent-particle optics (12 atoms, 5×5×5 k-mesh, 1 k-point for the optics, 39 empty bands): 16 s on 4 vCPUs (Intel Xeon).", "Together these used 20 vCPU-minutes."]}}